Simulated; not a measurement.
{"formula": "CuMn2(PO4)3", "space_group": "P-1", "property": "relaxed structure and formation energy", "method": {"name": "r²SCAN+U (U = 1.7 eV on Mn)", "program": "dft", "known_error": "On oxides and halides with a U in our tests, it missed measured formation enthalpies by 0.03 eV per atom and volumes by 1% on average. Its competing phases and elements may have used any of our builds. Put on one zero, their energies agreed within 0.13 meV per atom in nine of ten, but about one magnetic run in fifty ended in another state."}, "notes": ["A learned potential took the relaxation's first steps, and DFT finished it. No distortion of lower symmetry was looked for, except any that an order of spins or orbitals brings, so the crystal may be unstable against one.", "The hull is built from a list of measured and predicted phases of these elements, in the same method. Most of those were relaxed by a learned potential and then loosely by DFT, which in a few left the potential's cell as it was.", "The energies of the metals with a U, and of O₂, F₂ and Cl₂, each have a shift that is fitted to measured formation enthalpies.", "A label such as Cu1 counts that element's sites, in the structure's order.", "The formation energy is relative to fcc Cu, Mn's fitted energy, black P (measured enthalpies usually start from red P or else from white P, which lies higher) and O₂'s fitted energy.", "r²SCAN binds monovalent Cu in oxides too weakly against divalent Cu and the metal, by about 0.1 eV for each Cu atom in our test against measurement. So it makes Cu₂O unstable against CuO and Cu, though the real one is stable.", "r²SCAN+U can choose the wrong magnetic order, or give one to a crystal that really has none.", "With a U, an order of the d orbitals can distort a crystal far more than it really does."], "caution": "Some of these results are doubtful; see the notes after them.", "values": {"formation_energy_eV_per_atom": -2.092, "energy_above_hull_meV_per_atom": 50, "band_gap_eV": 0.55, "gap_is_direct": false, "least_direct_gap_eV": 1.1, "density_g_per_cm3": 3.66, "volume_Å3_per_atom": 11.55, "magnetic_order": "ferrimagnetic", "kind_of_order_is_decided_in_this_method": false, "net_moment_μB_per_formula_unit": 7.0, "dimensions_of_bonding": 3, "is_polar": false, "nearest_neighbours_Å": {"P–O": 1.49, "Mn–O": 1.83, "Cu–O": 1.91}, "neighbours": {"Cu1": "6 O (2 at 1.99, 2 at 2.08 and 2 at 2.75 Å) [2 more O at 3.29 Å]", "Cu2": "6 O (2 at 1.91, 2 at 2.17 and 2 at 2.31 Å, the nearest two 180° apart)", "Mn1": "6 O (5 at 1.87 to 2.06 and 1 at 2.65 Å)", "Mn2": "6 O at 1.83 to 1.98 Å [MnO₆ octahedron, angles 77 to 101°]", "P1, P2 and P3": "4 O at 1.49 to 1.60 Å", "O1, O2, O3, O11 and O12": "1 P at 1.49 to 1.53 Å and 1 Mn at 1.85 to 2.06 Å (P–O–Mn 136 to 152°)", "O4, O5 and O7": "1 P at 1.55 to 1.60 Å, 1 Mn at 1.96 to 1.98 Å and 1 Cu at 1.99 to 2.17 Å", "O6": "1 P at 1.54 Å, 1 Mn at 1.88 Å (P–O–Mn 132°) and 1 Cu at 2.31 Å", "O8": "1 P at 1.54 Å, 1 Mn at 1.85 Å (P–O–Mn 141°) and 1 Cu at 2.75 Å", "O9": "1 P at 1.51 Å, 1 Cu at 1.91 Å (P–O–Cu 157°) and 1 Mn at 2.65 Å", "O10": "1 P at 1.53 Å and 1 Mn at 1.83 Å (P–O–Mn 150°)"}, "shortest_distances_of_other_pairs_Å": {"Cu–Mn": 2.97}, "lowest_mixture_of_other_formulas": [{"formula": "MnPO4", "space_group": "P2_1/c", "share_of_atoms": 0.667, "formation_energy_eV_per_atom": -2.34, "structure_is_by_analogy": true}, {"formula": "Cu2P2O7", "space_group": "C2/c", "share_of_atoms": 0.306, "formation_energy_eV_per_atom": -1.905, "structure_is_from": "the Materials Project"}, {"formula": "O2", "share_of_atoms": 0.028}], "energy_above_that_mixture_meV_per_atom": 50}, "structure": {"cell": {"a": 8.076, "b": 8.341, "c": 8.351, "alpha": 60.43, "beta": 61.3, "gamma": 87.26}, "sites": [["Cu", "1a", 0, 0, 0], ["Cu", "1e", 0.5, 0.5, 0], ["Mn", "2i", 0.0603, 0.3525, 0.2953], ["Mn", "2i", 0.4307, 0.1385, 0.7166], ["P", "2i", 0.2425, 0.0472, 0.1985], ["P", "2i", 0.2601, 0.7627, 0.7699], ["P", "2i", 0.2755, 0.4763, 0.4661], ["O", "2i", 0.0552, 0.689, 0.8366], ["O", "2i", 0.0729, 0.8843, 0.3946], ["O", "2i", 0.0945, 0.4917, 0.6326], ["O", "2i", 0.2228, 0.0931, 0.9991], ["O", "2i", 0.2365, 0.919, 0.8298], ["O", "2i", 0.2533, 0.2324, 0.1964], ["O", "2i", 0.2623, 0.4888, 0.2817], ["O", "2i", 0.2939, 0.2725, 0.5902], ["O", "2i", 0.3347, 0.6072, 0.8909], ["O", "2i", 0.392, 0.8651, 0.5234], ["O", "2i", 0.4444, 0.0147, 0.1518], ["O", "2i", 0.4547, 0.6338, 0.3488]], "relaxed_in": "r²SCAN+U (U = 1.7 eV on Mn)", "before_relaxation": {"source": "a calculated one from the Alexandria database", "space_group": "R-3c", "cell": {"a": 8.545, "c": 20.834}, "sites": [["Cu", "6b", 0, 0, 0], ["Mn", "12c", 0, 0, 0.1421], ["P", "18e", 0.291, 0, 0.25], ["O", "36f", 0.0007, 0.196, 0.1881], ["O", "36f", 0.0209, 0.1828, 0.923]]}}, "notes_on_the_results": {"notes": ["The crystal's relaxation moved far from the starting structure.", "The crystal's relaxation began in space group R-3c with 36 atoms in the primitive cell, and didn't keep that symmetry.", "Through its 6 O, each Cu shares faces with 2 Mn, and corners with 6 P. Through its 6 O, each Mn shares a face with 1 Cu, and corners with 6 P. Through its 4 O, each P shares corners with 2 Cu and 4 Mn.", "No other structure of this formula was found to lie lower.", "The magnetic order is undecided, since the lowest states are too close to rank with confidence.", "Occupations of the d shells' natural orbitals, out of 1 for each spin, with U = 1.7 eV on Mn: Mn2, majority 0.99 × 3, 0.46, 0.45 and minority 0.31, 0.29, 0.15, 0.14, 0.13; Mn1, majority 0.99 × 3, 0.98, 0.42 and minority 0.24, 0.12, 0.09, 0.07, 0.06.", "The electrons with a U may settle in several states, and this is the lowest that a search found in this cell. The orbitals with a U have less symmetry than the starting structure, and the atoms were free to follow.", "The band gap runs from the top of the valence bands at the zone-boundary point k = (0.5, 0.5, 0.5) in the majority spin to the bottom of the conduction bands at the zone-boundary point k = (0.5, 0, 0) in the other. The least direct gap within one spin lies at the zone-boundary point k = (0.5, 0, 0.5). Here k is in the reciprocal axes of the conventional cell.", "The crystal has moments on Cu, which has no U, and in our tests on such compounds the gap in r²SCAN+U was typically a third of HSE06's."]}, "run_times": {"relaxation_and_ground_state": ["The learned potential PET-OMat, first guess at the structure, which DFT may not use (36 atoms): 9 s on 4 vCPUs (AMD EPYC).", "r²SCAN+U single point, 2 runs (36 atoms, 3×3×3 k-mesh, spin-polarised): 88 to 93 s each on 4 vCPUs (AMD EPYC).", "r²SCAN+U search for the lowest filling of the orbitals, 4 runs (36 atoms, spin-polarised, light settings): from 42 s (8 k-points) to 6.7 min (9 k-points) on 4 vCPUs (AMD EPYC), summing to 11 min.", "r²SCAN+U single point, 4 runs (36 atoms, 3×3×3 k-mesh, spin-polarised): 97 s to 2.1 min each on 4 vCPUs (AMD EPYC), summing to 7.5 min.", "r²SCAN+U single point, 120 runs (spin-polarised): from 11 s (36 atoms, 24 k-points) to 3.5 min (36 atoms, 6×6×6 k-mesh) on 16 vCPUs, summing to 93 min.", "r²SCAN+U relaxation, 12 runs (spin-polarised): from 61 s (36 atoms, 48 k-points, 7 steps) to 5.5 min (36 atoms, 105 k-points, 12 steps) on 16 vCPUs (AMD EPYC), summing to 28 min.", "r²SCAN+U single point with band energies, 2 runs (36 atoms, 6×6×6 k-mesh, spin-polarised): 2.3 min (bands at 228 k-points) and 2.7 min (bands at 74 k-points) on 16 vCPUs (AMD EPYC).", "Together these used 35 vCPU-hours."]}}